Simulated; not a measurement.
{"material": "amorphous Mg₀.₈Sc₀.₂O₁.₁ on Si", "family": "amorphous insulators on silicon, germanium and other cubic channels", "design": {"channel": "Si", "host": "Mg", "guest": "Sc", "share": 0.2, "nitrogen": 0}, "what": "one periodic stack of amorphous Mg₀.₈Sc₀.₂O₁.₁ and Si(001), with two interfaces", "formula": "Mg56Sc14O93Si88", "method": "A stack is periodic, with two abrupt interfaces on Si(001), and has no native oxide, interlayer, hydrogen or fixed charge. The insulator has just enough extra anions to take the electrons of the faces' cut bonds. The insulator was melted and quenched between the faces by the learned potential PET-MAD, with every mass set to 25 u, under restraints that keep the channel whole, its back bonds free of anions, the anions apart and the film unpolarised. Then r²SCAN relaxed it for up to about eight steps at one k-point, with the channel's inner planes held, and lined up the two sides by the potentials at their atoms. The insulator's edges are medians over 6 cells of the glass alone, which PET-MAD quenched and r²SCAN relaxed. They are from PBE0 with 1/ε∞ of exact exchange, in one snapshot of PET-MAD's zero-point and 300 K vibrations. The channel's edges are HSE06's at r²SCAN's lattice, with the valence edge raised as spin–orbit coupling raises r²SCAN's. The code is our DFT code, but for the channel's lattice and spin–orbit shift and the glass's ε∞, which are VASP's.", "check_against_measurements": {"summary": "This method failed its check, against internal photoemission from one group on 12 channels and photoemission from seven groups on silicon. Between channels, a change in the insulator's conduction edge over the channel's valence edge was 0.68 eV off (root mean square), where 0.5 was allowed and predicting no change gives 0.70. A change of insulator was 0.69 eV off for electrons, against 0.64, and 0.87 for holes, against 0.92. Without silica, both were about twice as far off as predicting no change. Against internal photoemission, the conduction edges of insulators other than silica lay 0.5 eV too low on silicon, on average, and 0.5 eV too high on germanium. Barriers for holes were 0.7 eV too high on average, and Al₂O₃'s and HfO₂'s on silicon 0.9 to 2.3 eV too high. Nine of the alloy channels weren't compared, SiGe among them. The channel's gap, which the barrier for electrons subtracts, is unchecked, as are the density, the permittivity and the bonds.", "properties": {}}, "caveats": ["The potential feels no long-range field, and it sets where the ions near the interface end up, and so the interface's dipole. Melting eight pairs again in r²SCAN moved their mean barriers by up to 0.7 eV, and the standard errors leave that out.", "A stack has a gap if r²SCAN gives it over 0.3 eV at its one k-point. The others are averaged in, and the mean is unsound if they are the majority.", "By our own rule, a cell is partly crystallised if its cations' strongest Bragg peak is over half a perfect crystal's. Glassy ones have 0.15 to 0.4 of it, and some lie between.", "The hybrid's gaps of these glasses can miss those of real films by about 2 eV either way. Silica's is 9.9 eV against a measured 8.9 (Afanas'ev and Stesmans, 2000)."], "against_photoemission": "This very pair wasn't compared. In the check's MgO on Si, the insulator's conduction edge over the channel's valence edge is 0.80 eV below one group's measured value, and the barrier for holes is 0.31 eV above what follows from that group's gap of the insulator. This design may miss by another amount.", "this_stack": {"electron_barrier_ev": 1.952, "hole_barrier_ev": 2.76, "r2scan_gap_at_one_k_point_ev": 1.064}, "mean_of_all_stacks": {"electron_barrier_ev": 1.585, "hole_barrier_ev": 3.127, "percent_with_a_gap": 90.0}, "partly_crystallised": false, "strongest_bragg_peak_of_the_cations": 0.392, "mean_atom_of_the_channel_faces": {"bonds_to_insulator_anions": 2.0, "bonds_to_insulator_cations": 0.188, "bonds_along_the_face": 0.0, "share_with_under_four_bonds": 0.0}, "largest_force_left_ev_angstrom": 0.04, "quench_ps": 13.8, "structure_from_learned_potential": {"lattice_angstrom": [[10.88, 0.0, 0.0], [0.0, 10.88, 0.0], [0.0, 0.0, 32.261]], "sites_fractional": [["Si", 0.974, 0.9827, 0.4283], ["Si", 0.261, 0.2852, 0.4279], ["Si", 0.0104, 0.5212, 0.4222], ["Si", 0.2385, 0.725, 0.4148], ["Si", 0.5231, 0.0322, 0.4233], ["Si", 0.7411, 0.2274, 0.4232], ["Si", 0.4823, 0.4858, 0.4229], ["Si", 0.7741, 0.7615, 0.4242], ["Si", 0.1174, 0.3736, 0.3822], ["Si", 0.3715, 0.1349, 0.3836], ["Si", 0.1247, 0.8835, 0.3832], ["Si", 0.3819, 0.6197, 0.3761], ["Si", 0.6286, 0.3741, 0.383], ["Si", 0.874, 0.1165, 0.3802], ["Si", 0.6253, 0.875, 0.3842], ["Si", 0.8729, 0.6264, 0.3787], ["Si", 0.9981, 0.2463, 0.3389], ["Si", 0.2516, 0.0042, 0.3398], ["Si", 0.0026, 0.7542, 0.3382], ["Si", 0.2465, 0.4954, 0.3373], ["Si", 0.5003, 0.2531, 0.3389], ["Si", 0.7473, 0.9958, 0.3379], ["Si", 0.5043, 0.7537, 0.338], ["Si", 0.7484, 0.4982, 0.3384], ["Si", 0.125, 0.125, 0.2951], ["Si", 0.375, 0.375, 0.2951], ["Si", 0.125, 0.625, 0.2951], ["Si", 0.375, 0.875, 0.2951], ["Si", 0.625, 0.125, 0.2951], ["Si", 0.875, 0.375, 0.2951], ["Si", 0.625, 0.625, 0.2951], ["Si", 0.875, 0.875, 0.2951], ["Si", 0.0, 0.0, 0.2529], ["Si", 0.25, 0.25, 0.2529], ["Si", 0.0, 0.5, 0.2529], ["Si", 0.25, 0.75, 0.2529], ["Si", 0.5, 0.0, 0.2529], ["Si", 0.75, 0.25, 0.2529], ["Si", 0.5, 0.5, 0.2529], ["Si", 0.75, 0.75, 0.2529], ["Si", 0.125, 0.375, 0.2108], ["Si", 0.375, 0.125, 0.2108], ["Si", 0.125, 0.875, 0.2108], ["Si", 0.375, 0.625, 0.2108], ["Si", 0.625, 0.375, 0.2108], ["Si", 0.875, 0.125, 0.2108], ["Si", 0.625, 0.875, 0.2108], ["Si", 0.875, 0.625, 0.2108], ["Si", 0.0, 0.25, 0.1686], ["Si", 0.25, 0.0, 0.1686], ["Si", 0.0, 0.75, 0.1686], ["Si", 0.25, 0.5, 0.1686], ["Si", 0.5, 0.25, 0.1686], ["Si", 0.75, 0.0, 0.1686], ["Si", 0.5, 0.75, 0.1686], ["Si", 0.75, 0.5, 0.1686], ["Si", 0.125, 0.125, 0.1265], ["Si", 0.375, 0.375, 0.1265], ["Si", 0.125, 0.625, 0.1265], ["Si", 0.375, 0.875, 0.1265], ["Si", 0.625, 0.125, 0.1265], ["Si", 0.875, 0.375, 0.1265], ["Si", 0.625, 0.625, 0.1265], ["Si", 0.875, 0.875, 0.1265], ["Si", 0.001, 0.0018, 0.0835], ["Si", 0.2503, 0.2499, 0.0831], ["Si", 0.9946, 0.5066, 0.0842], ["Si", 0.2488, 0.7521, 0.0859], ["Si", 0.5024, 0.9992, 0.083], ["Si", 0.7492, 0.2534, 0.0863], ["Si", 0.5007, 0.5, 0.0844], ["Si", 0.7494, 0.7523, 0.0819], ["Si", 0.1209, 0.3805, 0.0441], ["Si", 0.3826, 0.1298, 0.0406], ["Si", 0.134, 0.8799, 0.0423], ["Si", 0.3723, 0.6265, 0.0445], ["Si", 0.6295, 0.378, 0.0431], ["Si", 0.8777, 0.1374, 0.0443], ["Si", 0.6292, 0.8775, 0.0375], ["Si", 0.8785, 0.6355, 0.0382], ["Si", 0.9834, 0.2789, 0.0001], ["Si", 0.2794, 0.985, 0.9999], ["Si", 0.0308, 0.7449, 0.9974], ["Si", 0.2228, 0.525, 0.0042], ["Si", 0.5256, 0.2393, 0.9992], ["Si", 0.7385, 0.0387, 0.0011], ["Si", 0.4779, 0.7597, 0.0006], ["Si", 0.7703, 0.4842, 0.0005], ["Mg", 0.6962, 0.5735, 0.8171], ["O", 0.7138, 0.52, 0.9555], ["Mg", 0.9401, 0.1975, 0.6732], ["Mg", 0.5152, 0.8321, 0.5791], ["O", 0.5635, 0.6836, 0.847], ["Mg", 0.1356, 0.9172, 0.922], ["Sc", 0.8194, 0.4454, 0.6695], ["O", 0.0937, 0.1407, 0.6448], ["Mg", 0.3537, 0.8791, 0.4922], ["O", 0.9095, 0.0367, 0.6974], ["O", 0.4967, 0.6853, 0.9556], ["Mg", 0.8755, 0.7871, 0.5057], ["O", 0.1869, 0.3439, 0.5844], ["O", 0.464, 0.0026, 0.4689], ["Mg", 0.145, 0.0175, 0.6924], ["O", 0.5819, 0.1948, 0.8478], ["Mg", 0.4709, 0.8117, 0.7979], ["Mg", 0.9063, 0.6666, 0.8585], ["O", 0.2829, 0.7386, 0.4632], ["O", 0.8778, 0.3014, 0.6283], ["O", 0.6786, 0.414, 0.7913], ["Sc", 0.1357, 0.607, 0.6887], ["O", 0.3755, 0.3816, 0.4313], ["O", 0.8252, 0.8931, 0.6177], ["Mg", 0.283, 0.5062, 0.5871], ["O", 0.9884, 0.5136, 0.4723], ["O", 0.9019, 0.6505, 0.5532], ["Mg", 0.452, 0.8744, 0.7009], ["O", 0.5045, 0.4754, 0.8943], ["O", 0.8219, 0.6887, 0.8006], ["Mg", 0.4486, 0.4856, 0.9501], ["O", 0.457, 0.7739, 0.5224], ["Mg", 0.5039, 0.171, 0.5799], ["Mg", 0.9701, 0.9751, 0.8456], ["O", 0.1201, 0.0106, 0.7552], ["Mg", 0.3432, 0.3547, 0.7367], ["Sc", 0.2968, 0.0869, 0.7618], ["O", 0.2168, 0.4942, 0.7295], ["O", 0.3288, 0.1828, 0.8795], ["O", 0.4752, 0.2011, 0.7595], ["O", 0.3886, 0.9898, 0.8053], ["O", 0.7641, 0.5287, 0.8697], ["Mg", 0.3764, 0.0137, 0.8663], ["Sc", 0.9093, 0.5963, 0.7521], ["Mg", 0.483, 0.2775, 0.8933], ["Sc", 0.9412, 0.0953, 0.7578], ["Mg", 0.3819, 0.6141, 0.5083], ["O", 0.7708, 0.76, 0.8978], ["Mg", 0.246, 0.2397, 0.629], ["O", 0.5677, 0.0025, 0.5718], ["O", 0.52, 0.9316, 0.8938], ["O", 0.7012, 0.4348, 0.5425], ["Mg", 0.6999, 0.92, 0.6664], ["O", 0.3578, 0.114, 0.6106], ["Mg", 0.791, 0.6999, 0.5984], ["Mg", 0.9087, 0.1385, 0.9213], ["Mg", 0.7658, 0.8467, 0.7739], ["O", 0.0782, 0.877, 0.6642], ["Mg", 0.6277, 0.4521, 0.7367], ["O", 0.4959, 0.2146, 0.5202], ["O", 0.2222, 0.2649, 0.4767], ["O", 0.9323, 0.2027, 0.8139], ["O", 0.7273, 0.1553, 0.7752], ["Mg", 0.1709, 0.1766, 0.9135], ["O", 0.5775, 0.0366, 0.688], ["Sc", 0.9004, 0.1804, 0.5109], ["O", 0.8206, 0.0179, 0.9601], ["O", 0.6377, 0.1229, 0.4404], ["Mg", 0.0902, 0.9655, 0.5246], ["Mg", 0.8433, 0.439, 0.9153], ["Mg", 0.1425, 0.3872, 0.5237], ["O", 0.1378, 0.3366, 0.8747], ["Mg", 0.0218, 0.2589, 0.59], ["Mg", 0.7488, 0.9862, 0.5702], ["O", 0.6275, 0.1335, 0.9881], ["O", 0.1987, 0.5677, 0.5311], ["O", 0.1253, 0.6294, 0.9866], ["O", 0.8777, 0.3833, 0.9845], ["Sc", 0.6627, 0.8788, 0.8644], ["Mg", 0.8319, 0.3214, 0.7727], ["O", 0.5086, 0.7503, 0.743], ["O", 0.0469, 0.8013, 0.8418], ["O", 0.988, 0.537, 0.8958], ["Sc", 0.644, 0.6115, 0.9024], ["Mg", 0.2611, 0.2899, 0.8324], ["O", 0.6333, 0.6979, 0.5709], ["O", 0.2746, 0.8737, 0.8886], ["Mg", 0.296, 0.9694, 0.5817], ["O", 0.2183, 0.2567, 0.7724], ["O", 0.7372, 0.9017, 0.5175], ["Sc", 0.4069, 0.5649, 0.8449], ["O", 0.1258, 0.6244, 0.4243], ["Sc", 0.5027, 0.386, 0.6618], ["Mg", 0.8669, 0.4903, 0.5218], ["Mg", 0.4251, 0.6922, 0.6461], ["Mg", 0.612, 0.0651, 0.5106], ["O", 0.8124, 0.2733, 0.4637], ["O", 0.0353, 0.2279, 0.9568], ["O", 0.0089, 0.8165, 0.9535], ["O", 0.9797, 0.5058, 0.6976], ["O", 0.2984, 0.7204, 0.6894], ["O", 0.7362, 0.5506, 0.6305], ["Mg", 0.9787, 0.3557, 0.8453], ["O", 0.4381, 0.4905, 0.5483], ["Mg", 0.207, 0.7919, 0.6347], ["O", 0.052, 0.797, 0.5097], ["Mg", 0.6332, 0.1724, 0.7222], ["Mg", 0.2165, 0.7503, 0.8495], ["O", 0.1263, 0.8781, 0.5848], ["Mg", 0.0815, 0.3788, 0.7469], ["O", 0.9617, 0.4521, 0.79], ["Mg", 0.6298, 0.7505, 0.511], ["O", 0.2732, 0.4658, 0.9612], ["Mg", 0.5382, 0.3133, 0.8041], ["O", 0.8815, 0.8641, 0.4385], ["O", 0.9676, 0.3352, 0.5363], ["O", 0.5135, 0.5315, 0.4693], ["Mg", 0.0597, 0.8445, 0.7798], ["Mg", 0.939, 0.8547, 0.6999], ["O", 0.0448, 0.0461, 0.8954], ["Mg", 0.0786, 0.6946, 0.5658], ["O", 0.9915, 0.0847, 0.5623], ["O", 0.4371, 0.5259, 0.6286], ["Sc", 0.1544, 0.4907, 0.9079], ["O", 0.7518, 0.1552, 0.5456], ["O", 0.7468, 0.6955, 0.4684], ["Sc", 0.5876, 0.523, 0.5847], ["O", 0.266, 0.0043, 0.5231], ["O", 0.5802, 0.3124, 0.6099], ["O", 0.6282, 0.9116, 0.8054], ["O", 0.6723, 0.3314, 0.6954], ["O", 0.3642, 0.826, 0.6102], ["Mg", 0.5444, 0.3887, 0.5118], ["O", 0.2668, 0.6066, 0.8825], ["O", 0.3777, 0.8695, 0.9841], ["Mg", 0.1193, 0.654, 0.4854], ["Sc", 0.0031, 0.9755, 0.6155], ["Sc", 0.7688, 0.1685, 0.8435], ["O", 0.0015, 0.0475, 0.473], ["O", 0.3233, 0.0102, 0.7051], ["O", 0.3616, 0.2769, 0.677], ["O", 0.8477, 0.2779, 0.8881], ["O", 0.7717, 0.8244, 0.7142], ["O", 0.4837, 0.3056, 0.9568], ["O", 0.9463, 0.2677, 0.7283], ["O", 0.3927, 0.405, 0.8178], ["Mg", 0.5572, 0.0736, 0.7964], ["Mg", 0.7455, 0.3014, 0.5831], ["Mg", 0.4104, 0.8214, 0.9218], ["O", 0.806, 0.0074, 0.8742], ["Mg", 0.8626, 0.8827, 0.926], ["Mg", 0.3454, 0.1458, 0.4995], ["O", 0.4668, 0.4827, 0.7203], ["O", 0.9082, 0.9419, 0.7895], ["O", 0.2228, 0.0376, 0.9578], ["O", 0.7518, 0.5627, 0.7211], ["Mg", 0.3621, 0.6282, 0.7401], ["O", 0.0312, 0.7279, 0.7349], ["Mg", 0.4246, 0.1053, 0.6667], ["O", 0.5694, 0.789, 0.6599], ["O", 0.156, 0.622, 0.6223], ["O", 0.3294, 0.6942, 0.8041], ["Mg", 0.6472, 0.7008, 0.7053]]}, "structure_after_r2scan": {"lattice_angstrom": [[10.88, 0.0, 0.0], [0.0, 10.88, 0.0], [0.0, 0.0, 32.261]], "sites_fractional": [["Si", 0.9734, 0.9804, 0.4264], ["Si", 0.2591, 0.282, 0.4257], ["Si", 0.0063, 0.5205, 0.4196], ["Si", 0.2366, 0.7211, 0.4132], ["Si", 0.5209, 0.031, 0.4211], ["Si", 0.7401, 0.2253, 0.422], ["Si", 0.4799, 0.4831, 0.4211], ["Si", 0.7716, 0.7615, 0.4219], ["Si", 0.1139, 0.3708, 0.3811], ["Si", 0.3707, 0.1343, 0.3822], ["Si", 0.1254, 0.8825, 0.3828], ["Si", 0.3815, 0.6188, 0.3748], ["Si", 0.628, 0.3728, 0.3826], ["Si", 0.8734, 0.1156, 0.3793], ["Si", 0.6227, 0.8744, 0.383], ["Si", 0.87, 0.6268, 0.3769], ["Si", 0.9964, 0.2445, 0.3377], ["Si", 0.2511, 0.003, 0.339], ["Si", 0.0026, 0.754, 0.3376], ["Si", 0.2449, 0.4937, 0.3369], ["Si", 0.5003, 0.2528, 0.3382], ["Si", 0.7466, 0.9951, 0.3373], ["Si", 0.5033, 0.7528, 0.337], ["Si", 0.7467, 0.4969, 0.3374], ["Si", 0.125, 0.125, 0.2951], ["Si", 0.375, 0.375, 0.2951], ["Si", 0.125, 0.625, 0.2951], ["Si", 0.375, 0.875, 0.2951], ["Si", 0.625, 0.125, 0.2951], ["Si", 0.875, 0.375, 0.2951], ["Si", 0.625, 0.625, 0.2951], ["Si", 0.875, 0.875, 0.2951], ["Si", 0.0, 0.0, 0.2529], ["Si", 0.25, 0.25, 0.2529], ["Si", 0.0, 0.5, 0.2529], ["Si", 0.25, 0.75, 0.2529], ["Si", 0.5, 0.0, 0.2529], ["Si", 0.75, 0.25, 0.2529], ["Si", 0.5, 0.5, 0.2529], ["Si", 0.75, 0.75, 0.2529], ["Si", 0.125, 0.375, 0.2108], ["Si", 0.375, 0.125, 0.2108], ["Si", 0.125, 0.875, 0.2108], ["Si", 0.375, 0.625, 0.2108], ["Si", 0.625, 0.375, 0.2108], ["Si", 0.875, 0.125, 0.2108], ["Si", 0.625, 0.875, 0.2108], ["Si", 0.875, 0.625, 0.2108], ["Si", 0.0, 0.25, 0.1686], ["Si", 0.25, 0.0, 0.1686], ["Si", 0.0, 0.75, 0.1686], ["Si", 0.25, 0.5, 0.1686], ["Si", 0.5, 0.25, 0.1686], ["Si", 0.75, 0.0, 0.1686], ["Si", 0.5, 0.75, 0.1686], ["Si", 0.75, 0.5, 0.1686], ["Si", 0.125, 0.125, 0.1265], ["Si", 0.375, 0.375, 0.1265], ["Si", 0.125, 0.625, 0.1265], ["Si", 0.375, 0.875, 0.1265], ["Si", 0.625, 0.125, 0.1265], ["Si", 0.875, 0.375, 0.1265], ["Si", 0.625, 0.625, 0.1265], ["Si", 0.875, 0.875, 0.1265], ["Si", 0.0016, 0.0005, 0.0831], ["Si", 0.2512, 0.2479, 0.083], ["Si", 0.9956, 0.5043, 0.0841], ["Si", 0.2487, 0.7513, 0.0855], ["Si", 0.5027, 0.9974, 0.0828], ["Si", 0.7503, 0.2519, 0.0859], ["Si", 0.5011, 0.4984, 0.0842], ["Si", 0.75, 0.7506, 0.082], ["Si", 0.1192, 0.3751, 0.0437], ["Si", 0.3811, 0.1257, 0.0401], ["Si", 0.1319, 0.8763, 0.0412], ["Si", 0.3701, 0.6219, 0.0441], ["Si", 0.6272, 0.3739, 0.0423], ["Si", 0.8772, 0.1339, 0.0434], ["Si", 0.6279, 0.8733, 0.0372], ["Si", 0.8768, 0.631, 0.0379], ["Si", 0.9814, 0.2753, 0.9987], ["Si", 0.2788, 0.98, 0.9991], ["Si", 0.0298, 0.737, 0.997], ["Si", 0.2208, 0.5187, 0.0036], ["Si", 0.5255, 0.2321, 0.9984], ["Si", 0.7369, 0.0336, 0.001], ["Si", 0.4758, 0.7546, 0.0001], ["Si", 0.7684, 0.4792, 1.0], ["Mg", 0.6858, 0.5734, 0.8166], ["O", 0.7094, 0.514, 0.955], ["Mg", 0.9423, 0.1901, 0.674], ["Mg", 0.5106, 0.8251, 0.5764], ["O", 0.5535, 0.6784, 0.8473], ["Mg", 0.1319, 0.9095, 0.9226], ["Sc", 0.8143, 0.439, 0.6691], ["O", 0.0888, 0.1314, 0.6407], ["Mg", 0.3532, 0.8725, 0.49], ["O", 0.9471, 0.0326, 0.7025], ["O", 0.4944, 0.6797, 0.955], ["Mg", 0.8748, 0.7802, 0.5038], ["O", 0.1871, 0.3343, 0.5829], ["O", 0.4606, 0.998, 0.4661], ["Mg", 0.1363, 0.0005, 0.6936], ["O", 0.5767, 0.189, 0.848], ["Mg", 0.465, 0.8012, 0.8001], ["Mg", 0.8984, 0.653, 0.8573], ["O", 0.2815, 0.7314, 0.4614], ["O", 0.8752, 0.2922, 0.6284], ["O", 0.6699, 0.4172, 0.7891], ["Sc", 0.127, 0.6041, 0.6884], ["O", 0.368, 0.3842, 0.4283], ["O", 0.8211, 0.8922, 0.6176], ["Mg", 0.2812, 0.4976, 0.5864], ["O", 0.9817, 0.5129, 0.4694], ["O", 0.8989, 0.6452, 0.5506], ["Mg", 0.4196, 0.8471, 0.703], ["O", 0.4961, 0.4671, 0.894], ["O", 0.8116, 0.6892, 0.7995], ["Mg", 0.4456, 0.4753, 0.9507], ["O", 0.4578, 0.7674, 0.5194], ["Mg", 0.5011, 0.1637, 0.5792], ["Mg", 0.9627, 0.9556, 0.8476], ["O", 0.1325, 0.9925, 0.7588], ["Mg", 0.3337, 0.3456, 0.7359], ["Sc", 0.2995, 0.0785, 0.7612], ["O", 0.2086, 0.49, 0.7291], ["O", 0.3233, 0.1723, 0.8775], ["O", 0.4638, 0.1929, 0.7585], ["O", 0.3863, 0.9792, 0.805], ["O", 0.7535, 0.5198, 0.8685], ["Mg", 0.3685, 0.0022, 0.8659], ["Sc", 0.8991, 0.5941, 0.7516], ["Mg", 0.4766, 0.2679, 0.8927], ["Sc", 0.9731, 0.0998, 0.7615], ["Mg", 0.3817, 0.6074, 0.5071], ["O", 0.7642, 0.7489, 0.8976], ["Mg", 0.2429, 0.2278, 0.6276], ["O", 0.5647, 0.9949, 0.5691], ["O", 0.5124, 0.9229, 0.8932], ["O", 0.6994, 0.4278, 0.541], ["Mg", 0.6826, 0.9182, 0.6641], ["O", 0.3554, 0.1029, 0.6093], ["Mg", 0.7895, 0.6907, 0.5967], ["Mg", 0.9054, 0.1281, 0.9209], ["Mg", 0.7666, 0.8549, 0.7741], ["O", 0.0724, 0.8622, 0.6617], ["Mg", 0.6204, 0.458, 0.7349], ["O", 0.4928, 0.2077, 0.5187], ["O", 0.2224, 0.2583, 0.4744], ["O", 0.9239, 0.2071, 0.8136], ["O", 0.7086, 0.1606, 0.7774], ["Mg", 0.167, 0.1685, 0.9121], ["O", 0.5874, 0.057, 0.6813], ["Sc", 0.8988, 0.1745, 0.5102], ["O", 0.8183, 0.0082, 0.96], ["O", 0.6347, 0.1217, 0.4379], ["Mg", 0.0875, 0.9581, 0.5228], ["Mg", 0.8319, 0.4277, 0.9145], ["Mg", 0.144, 0.3779, 0.5234], ["O", 0.1341, 0.3264, 0.8738], ["Mg", 0.019, 0.2513, 0.5897], ["Mg", 0.7466, 0.981, 0.5689], ["O", 0.6281, 0.1282, 0.9861], ["O", 0.1958, 0.5593, 0.5291], ["O", 0.1234, 0.622, 0.9847], ["O", 0.8764, 0.38, 0.983], ["Sc", 0.6564, 0.8692, 0.8646], ["Mg", 0.823, 0.3157, 0.7734], ["O", 0.4977, 0.7384, 0.7451], ["O", 0.0365, 0.7848, 0.8413], ["O", 0.9792, 0.5163, 0.8917], ["Sc", 0.6358, 0.6034, 0.9024], ["Mg", 0.2548, 0.2808, 0.8309], ["O", 0.6303, 0.6922, 0.5704], ["O", 0.2671, 0.8594, 0.8881], ["Mg", 0.2927, 0.9609, 0.5798], ["O", 0.2036, 0.245, 0.7705], ["O", 0.7385, 0.8965, 0.5158], ["Sc", 0.3984, 0.5524, 0.8449], ["O", 0.1234, 0.6212, 0.4215], ["Sc", 0.496, 0.3772, 0.6615], ["Mg", 0.8647, 0.4826, 0.5203], ["Mg", 0.4208, 0.6831, 0.6447], ["Mg", 0.61, 0.0603, 0.5096], ["O", 0.8104, 0.2685, 0.4629], ["O", 0.0332, 0.2244, 0.9552], ["O", 0.0049, 0.8057, 0.9526], ["O", 0.9736, 0.5019, 0.6973], ["O", 0.2936, 0.7137, 0.6886], ["O", 0.7379, 0.5391, 0.6271], ["Mg", 0.9714, 0.357, 0.8465], ["O", 0.4357, 0.4838, 0.5467], ["Mg", 0.202, 0.7822, 0.6318], ["O", 0.0506, 0.7908, 0.5063], ["Mg", 0.628, 0.1755, 0.7223], ["Mg", 0.2062, 0.7345, 0.8499], ["O", 0.1227, 0.8705, 0.5822], ["Mg", 0.0708, 0.381, 0.7467], ["O", 0.9527, 0.453, 0.7897], ["Mg", 0.631, 0.7449, 0.5102], ["O", 0.2701, 0.4566, 0.9608], ["Mg", 0.5376, 0.3056, 0.8025], ["O", 0.8794, 0.8631, 0.4353], ["O", 0.968, 0.3295, 0.535], ["O", 0.5123, 0.5243, 0.4678], ["Mg", 0.055, 0.8357, 0.7801], ["Mg", 0.9314, 0.8522, 0.6985], ["O", 0.0419, 0.0363, 0.8945], ["Mg", 0.076, 0.6856, 0.5638], ["O", 0.9875, 0.0767, 0.56], ["O", 0.4349, 0.5179, 0.6273], ["Sc", 0.1455, 0.4762, 0.9087], ["O", 0.7491, 0.1508, 0.5444], ["O", 0.744, 0.6936, 0.4656], ["Sc", 0.5851, 0.5138, 0.584], ["O", 0.2639, 0.9965, 0.521], ["O", 0.5751, 0.3092, 0.608], ["O", 0.6248, 0.9061, 0.8059], ["O", 0.6657, 0.3343, 0.6947], ["O", 0.359, 0.8121, 0.6066], ["Mg", 0.5432, 0.381, 0.511], ["O", 0.2549, 0.589, 0.8814], ["O", 0.3762, 0.8643, 0.9831], ["Mg", 0.1176, 0.6463, 0.4834], ["Sc", 0.002, 0.9693, 0.6136], ["Sc", 0.7632, 0.1587, 0.8434], ["O", 0.0, 0.0437, 0.4712], ["O", 0.3195, 0.9995, 0.7036], ["O", 0.354, 0.2677, 0.6757], ["O", 0.8388, 0.2664, 0.8887], ["O", 0.7625, 0.8368, 0.7137], ["O", 0.4813, 0.2957, 0.9557], ["O", 0.939, 0.2656, 0.7284], ["O", 0.3866, 0.3951, 0.8152], ["Mg", 0.5512, 0.0673, 0.7973], ["Mg", 0.7425, 0.2956, 0.5832], ["Mg", 0.4048, 0.8129, 0.9214], ["O", 0.801, 0.9952, 0.8743], ["Mg", 0.8543, 0.8692, 0.9272], ["Mg", 0.3438, 0.1379, 0.4975], ["O", 0.4565, 0.4731, 0.719], ["O", 0.911, 0.9471, 0.7899], ["O", 0.2228, 0.0313, 0.9564], ["O", 0.7445, 0.5678, 0.718], ["Mg", 0.353, 0.6145, 0.7415], ["O", 0.0215, 0.7248, 0.7339], ["Mg", 0.4222, 0.0953, 0.6659], ["O", 0.554, 0.7883, 0.6625], ["O", 0.1525, 0.6127, 0.6208], ["O", 0.3208, 0.6827, 0.8045], ["Mg", 0.6397, 0.7096, 0.7082]]}, "definitions": "The barrier for holes is the channel's valence edge less the insulator's, and that for electrons is the insulator's conduction edge less the channel's. By our own rule, the glass's valence edge passes over one filled level for every 20 anions, which in oxides usually puts it 0.2 to 0.7 eV under the highest, and with nitrogen can put it further. Its conduction edge passes over up to as many empty levels that are spread over fewer than ten atoms.", "run_times": ["r²SCAN and HSE06 on the channel's crystal in our DFT code (8 atoms): 26 s on 16 vCPUs (Intel Xeon).", "melt, quench and vibrations of the glass with PET-MAD, 6 runs (126 atoms): 2,825 to 3,053 s each on 4 vCPUs (AMD EPYC).", "r²SCAN relaxation of the glass in our DFT code, 6 runs (126 atoms): 140 to 353 s each on 16 vCPUs (AMD EPYC, Intel Xeon).", "levels of the glass in our DFT code, once with HSE06 and twice with dielectric-dependent PBE0, 6 runs (126 atoms): 405 to 973 s each on 16 vCPUs (AMD EPYC, Intel Xeon).", "melt and quench of the insulator on the channel with PET-MAD, 10 runs (251 atoms): 584 to 1,481 s each on 16 vCPUs (AMD EPYC, Intel Xeon).", "r²SCAN relaxation of the stack in our DFT code, 10 runs (251 atoms): 152 to 411 s each on 16 vCPUs (AMD EPYC, Intel Xeon)."]}